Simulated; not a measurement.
{"formula": "Lu(OH)2Cl", "space_group": "P2_1/m", "property": "refractive index and optical absorption", "method": {"name": "r²SCAN+rVV10 by independent particles, moved to HSE06's gap, without excitons, local fields, phonons or spin–orbit coupling", "program": "dft", "known_error": "In our tests on 54 crystals with direct gaps over 1.2 eV, it missed the refractive index measured below the gap by 3% on average, while Abbe numbers were about a quarter too high, and absorption near the edge was often only half the measured."}, "notes": ["Local fields would lower the index and the absorption most for light polarised perpendicular to its layers. In our tests on four layered semiconductors, that index less the one within the layers was 0.2 to 0.6 too high, so a large birefringence may be half the real one, and a small one many times too small or of the wrong sign.", "r²SCAN puts lutetium's filled 4f level too high, so it may form the valence top here or mix into it, where a real crystal's doesn't.", "The onsets share the error of HSE06's gap. In our tests on 19 crystals other than halides to which it gave over 6 eV, HSE06 missed the measured gap, mostly an edge of absorption, by 0.65 eV on average, and was usually too narrow.", "The remaining notes are on the crystal's structure and ground state.", "The gap in r²SCAN+rVV10 is typically 20 to 30% too narrow, by our tests."], "structure": {"cell": {"a": 6.13, "b": 3.493, "c": 6.518, "beta": 104.91}, "sites": [["Lu", "2e", 0.2203, 0.25, 0.3927], ["O", "2e", 0.0437, 0.25, 0.6603], ["O", "2e", 0.6053, 0.25, 0.4069], ["H", "2e", 0.133, 0.25, 0.8064], ["H", "2e", 0.6269, 0.25, 0.2648], ["Cl", "2e", 0.7267, 0.25, 0.9238]], "relaxed_in": "r²SCAN+rVV10", "starting_structure": "a measured one from the Crystallography Open Database"}, "values": {"refractive_index_at_long_wavelengths": 1.83, "electronic_permittivity": 3.35, "refractive_index_at_589_nm": 1.85, "refractive_index_at_589_nm_by_polarisation": {"nearly perpendicular to the bc plane": 1.81, "along b": 1.87, "at 6° from c": 1.88}, "birefringence_at_long_wavelengths": 0.072, "birefringence_at_589_nm": 0.075, "abbe_number": 56, "onset_of_direct_absorption_at_1_per_μm_eV": 6.97, "onset_above_band_gap_eV": 0.59, "onset_of_direct_absorption_at_10_per_μm_eV": 7.37, "direct_absorption_at_589_nm_per_μm": 0, "efficiency_of_an_ideal_solar_cell_0.5_μm_thick_by_direct_absorption_percent": 0.0}, "ground_state": {"method": "r²SCAN+rVV10", "program": "dft", "energy_above_hull_meV_per_atom": 0, "magnetic_order": "none"}, "notes_on_the_results": {"notes": ["Every transition is moved up by 1.06 eV, which makes the least direct gap 6.38 eV, as in HSE06. That is also its band gap.", "The transition across r²SCAN+rVV10's least direct gap, at Γ, is forbidden or nearly so: its Kane energy 2|p|²/m is under 0.01 eV. The first transition at that point whose mean Kane energy is 1 eV or more lies 0.55 eV higher.", "Direct absorption that is under 1 per μm, but can still matter in a thick piece, begins at the least direct gap of 6.38 eV.", "Some polarisation reaches 1 per μm at 6.93 eV, and at 7.22 eV all of them do, a spread of 0.29 eV. The first polarisation lies at 5° from a and the last nearly perpendicular to the ab plane, 80° apart.", "Up to 13 eV, the mean ε₂, smoothed, has peaks of 5.7 at 10.2 eV and 5.1 at 11.2 eV."]}, "run_times": {"this_property": ["HSE06 single point with band energies (12 atoms, 48 k-points, bands at 3 k-points): 12 s on 16 vCPUs (AMD EPYC).", "r²SCAN+rVV10 single point with independent-particle optics, 2 runs (12 atoms, 120 k-points): 19 s (1 k-point for the optics, 32 empty bands) and 5.3 min (42 empty bands) on 4 vCPUs (AMD EPYC).", "Together these used 26 vCPU-minutes."]}}